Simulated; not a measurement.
{"formula": "AgCrTiS4", "space_group": "I2_12_12_1", "property": "orbital make-up of the electronic states", "method": {"name": "r²SCAN, with Löwdin's projections of the states", "program": "our DFT code", "known_error": "In our tests on 61 crystals, our DFT code and VASP agreed within 0.05 eV on a centre and 1 point on a share nine times in ten, but another choice of orbitals often changes a share by 10 to 60% of itself, and typically moves a centre by 0.1 eV, or by 0.3 for an early metal's d and 0.7 for a metal's p."}, "notes": ["Our DFT code projects the states on free atoms' orbitals, made orthogonal by Löwdin's method, and our own script averages over energy, so counts and shares are approximate.", "A shell's centre is the mean energy of the middle 80% of its filled states, over all its element's atoms, and its marks are the means around their 10% and 90% points. Its count includes its share of the bonds, so a formally empty shell has one too.", "The shares of the highest filled and the lowest empty state are means over any states that are degenerate with them. Those within 0.3 eV can differ, since a flatter band nearby can outweigh that state.", "The rest of the states lies in shells that aren't named, such as most elements' outer s, or in no orbital, as between the atoms. Most metals' empty p shells aren't projected on, so their neighbours' counts and shares take in part of that weight.", "The remaining notes are on the crystal's structure and ground state.", "r²SCAN can choose the wrong magnetic order, or give one to a crystal that really has none."], "caution": "The crystal's structure or ground state is in some doubt; see the notes after the results.", "values": {"filled_shells": {"Ag 4d": {"electrons_per_atom": 9.7, "centre_eV": -3.8, "lower_mark_eV": -5.2, "upper_mark_eV": -1.7}, "Cr 3d": {"electrons_per_atom": 4.7, "centre_eV": -2.48, "lower_mark_eV": -5.6, "upper_mark_eV": -1.0}, "Ti 3d": {"electrons_per_atom": 2.5, "centre_eV": -3.36, "lower_mark_eV": null, "upper_mark_eV": -1.2}, "S 3p": {"electrons_per_atom": 4.7, "centre_eV": -3.43, "lower_mark_eV": -5.4, "upper_mark_eV": -1.2}}, "shares_within_0.3_eV_of_the_valence_band_top_percent": {"S 3p": 71, "Ag 4d": 15, "Ti 3d": 8, "Cr 3d": 3, "the rest": 2}, "shares_within_0.3_eV_of_the_conduction_band_bottom_percent": {"Ti 3d": 75, "S 3p": 11, "Cr 3d": 7, "Ag 4d": 1, "the rest": 6}, "shares_of_the_highest_filled_state_percent": {"S 3p": 82, "Ag 4d": 16, "the rest": 2}, "shares_of_the_lowest_empty_state_percent": {"Ti 3d": 81, "S 3p": 5, "Cr 3d": 4, "Ag 4d": 1, "the rest": 10}}, "structure": {"cell": {"a": 7.219, "b": 7.321, "c": 10.19}, "sites": [["Ag", "4c", 0, 0.25, 0.1274], ["Cr", "4a", 0.4984, 0, 0.25], ["Ti", "4b", 0.25, 0.7665, 0], ["S", "8d", 0.0031, 0.4764, 0.5114], ["S", "8d", 0.2201, 0.2516, 0.7376]], "relaxed_in": "r²SCAN", "starting_structure": "a calculated one from the Materials Project"}, "ground_state": {"method": "r²SCAN", "program": "our DFT code", "energy_above_hull_meV_per_atom": 4, "magnetic_order": "antiferromagnetic"}, "notes_on_the_results": {"notes": ["Part of Ti 3d lies far down, among the s bands, which pull its lower mark down to −8.2 eV, so that isn't given as a value.", "Energies are from the valence-band top, and states are counted down to −12 eV, or −17 for Cr 3d, Ti 3d and S 3p. A shell may have gaps between its marks, so its centre is a mean and needn't be a level. Weight in a distant band can pull a mark far out, and the centre too.", "The remaining notes are on the crystal's structure and ground state.", "Calculated moments can open a gap as narrow as this crystal's in one that is really a metal, as r²SCAN's do in TaSe₂, though a real gap may also be wider."]}, "run_times": {"this_property": ["Our DFT code, r²SCAN single point with density of states (28 atoms, 48 k-points, 384-point k-mesh for the density of states, spin-polarised): 4.9 min on 16 vCPUs (AMD EPYC)."]}}